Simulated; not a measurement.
{"formula": "KRh2O4", "space_group": "Pm", "property": "band gap", "method": {"name": "HSE06, without phonons or spin–orbit coupling", "program": "dft", "known_error": "In our tests HSE06 left no gap in two magnets that are measured to have one of about 1 eV or more."}, "notes": ["The calculation keeps the crystal's symmetry, so it could miss a gap that needs orbitals or charges to order, or atoms to pair.", "An atomic sphere holds only a third to three quarters of a 4d or 5d ion's spin.", "The remaining notes are on the crystal's structure and ground state.", "Without a U, r²SCAN can turn an insulating oxide or halide with moments into a metal.", "r²SCAN can give a metal moments that are too large, or that the real one lacks, and can choose the wrong order."], "caution": "The crystal's structure or ground state is in some doubt; see the notes after the results.", "values": {"band_gap_eV": 0.0, "sizes_of_the_largest_moments_within_atomic_spheres_μB": {"Rh": 0.23}}, "structure": {"cell": {"a": 5.275, "b": 3.105, "c": 6.41, "beta": 106.73}, "sites": [["K", "1a", 0, 0, 0], ["Rh", "1a", 0.1655, 0, 0.514], ["Rh", "1b", 0.6641, 0.5, 0.5038], ["O", "1a", 0.5553, 0, 0.6604], ["O", "1a", 0.7787, 0, 0.3509], ["O", "1b", 0.0552, 0.5, 0.6732], ["O", "1b", 0.2692, 0.5, 0.3501]], "relaxed_in": "r²SCAN", "starting_structure": "a calculated one, made by putting other elements into a structure from the Materials Project or the Crystallography Open Database and relaxing it with the learned potential PET-OMat"}, "ground_state": {"method": "r²SCAN", "program": "dft", "energy_above_hull_meV_per_atom": 30, "band_gap_eV": 0.0, "magnetic_order": "ferrimagnetic", "kind_of_order_is_decided_in_this_method": false}, "notes_on_the_results": {"notes": ["Neither spin has a gap at the Fermi level in HSE06.", "The remaining notes are on the crystal's structure and ground state.", "Another structure of this formula, one built by analogy with a form of NaFe₂O₄, in space group Pmmn, lies 29 meV per atom below the crystal.", "The magnetic order is undecided, since the lowest states are too close to rank with confidence."]}, "run_times": {"this_property": ["HSE06 single point with band energies (7 atoms, 144 k-points, bands at 9 k-points, spin-polarised): 46 s on 16 vCPUs (Intel Xeon 6975P-C).", "PBEsol+U single point (7 atoms, 30 k-points, spin-polarised): 11 s on 4 vCPUs (Intel Xeon Platinum 8124M).", "HSE06 single point (7 atoms, 144 k-points, spin-polarised): 46 s on 16 vCPUs (AMD EPYC).", "Together these used 25 vCPU-minutes."]}}